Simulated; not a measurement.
{"formula": "Cs3SrAs2O6", "space_group": "P-3m1", "property": "relaxed structure and formation energy", "method": {"name": "r²SCAN", "program": "dft", "known_error": "On oxides and halides in our tests, it missed measured formation enthalpies by 0.07 eV per atom and volumes by 1% on average. Its competing phases and elements may have used any of our builds. Put on one zero, their energies agreed within 0.13 meV per atom in nine of ten, but about one magnetic run in fifty ended in another state."}, "notes": ["A learned potential took the relaxation's first steps, and DFT finished it. No distortion of lower symmetry was looked for, except any that an order of spins or orbitals brings, so the crystal may be unstable against one.", "The hull is built from a list of measured and predicted phases of these elements, in the same method. Most of those were relaxed by a learned potential and then loosely by DFT, which in a few left the potential's cell as it was.", "The states at the Fermi level are averaged over about 0.1 eV.", "A label such as Cs1 counts that element's sites, in the structure's order.", "Our list of phases has no other structure of this formula, so none was compared.", "Without a U, r²SCAN can turn an insulating oxide or halide with moments into a metal.", "r²SCAN can give a metal moments that are too large, or that the real one lacks, and can choose the wrong order."], "caution": "Some of these results are doubtful; see the notes after them.", "structure": {"cell": {"a": 6.316, "c": 7.781}, "sites": [["Cs", "1a", 0, 0, 0], ["Cs", "2d", "1/3", "2/3", 0.3198], ["Sr", "1b", 0, 0, 0.5], ["As", "2d", "1/3", "2/3", 0.7738], ["O", "6i", 0.1873, 0.8127, 0.6869]], "relaxed_in": "r²SCAN", "before_relaxation": {"source": "a calculated one from the Alexandria database", "space_group": "P-3m1", "cell": {"a": 6.411, "c": 7.911}, "sites": [["Cs", "1a", 0, 0, 0], ["Cs", "2d", "1/3", "2/3", 0.3216], ["Sr", "1b", 0, 0, 0.5], ["As", "2d", "1/3", "2/3", 0.7731], ["O", "6i", 0.1862, 0.8138, 0.687]]}}, "values": {"formation_energy_eV_per_atom": -1.915, "energy_above_hull_meV_per_atom": 82, "cohesive_energy_eV_per_atom": 4.13, "band_gap_eV": 0.0, "states_at_fermi_level_per_eV_per_atom": 0.4, "unenhanced_sommerfeld_coefficient_mJ_per_K2_per_mol_of_atoms": 0.95, "density_g_per_cm3": 4.52, "volume_Å3_per_atom": 22.4, "magnetic_order": "ferromagnetic", "kind_of_order_is_decided_in_this_method": false, "net_moment_μB_per_formula_unit": 1.0, "dimensions_of_bonding": 3, "is_polar": false, "nearest_neighbours_Å": {"As–O": 1.73, "Sr–O": 2.51, "Cs–O": 3.17}, "neighbours": {"Cs1": "6 O at 3.18 Å", "Cs2": "9 O (6 at 3.17 and 3 at 3.27 Å), 5 As (1 at 3.53, 3 at 3.72 and 1 at 4.25 Å) and 3 Sr at 3.91 Å", "Sr": "6 O at 2.51 Å [SrO₆ octahedron]", "As": "3 O at 1.73 Å and 8 Cs at 3.53 to 4.25 Å", "O": "1 As at 1.73 Å, 1 Sr at 2.51 Å and 4 Cs (2 at 3.17, 1 at 3.18 and 1 at 3.27 Å)"}, "shortest_distances_of_other_pairs_Å": {"Cs–Sr": 3.89}, "lowest_mixture_of_other_formulas": [{"formula": "Cs3AsO4", "space_group": "Pnma", "share_of_atoms": 0.588, "formation_energy_eV_per_atom": -1.858, "structure_is_from": "the Materials Project"}, {"formula": "Sr3(AsO4)2", "space_group": "R-3m", "share_of_atoms": 0.319, "formation_energy_eV_per_atom": -2.519, "structure_is_from": "the Materials Project"}, {"formula": "Cs2As3", "space_group": "Fmmm", "share_of_atoms": 0.073, "formation_energy_eV_per_atom": -0.59, "structure_is_from": "the Materials Project"}, {"formula": "SrO", "space_group": "Fm-3m", "share_of_atoms": 0.02, "formation_energy_eV_per_atom": -2.976, "structure_is_from": "the Materials Project"}], "energy_above_that_mixture_meV_per_atom": 82}, "notes_on_the_results": {"notes": ["Through its 6 O, Sr shares corners with 6 As. Through its 3 O, As shares corners with 3 Sr. That count leaves out Cs.", "The formation energy is relative to bcc Cs, fcc Sr (ferromagnetic in r²SCAN, unlike the real metal; the moments lower that metal by about 8 meV per Sr atom), black As (not its usual form) and O₂ molecules.", "The magnetic order is undecided, since a rougher run with opposed spins, which are slight within the atomic spheres, ended near or below parallel spins and wasn't followed up.", "Its Fermi level lies about 0.3 eV below a gap of about 3.4 eV, with 1 hole between them for every 12 atoms."]}, "run_times": {"relaxation_and_ground_state": ["The learned potential PET-MAD, first guess at the structure, which DFT may not use (12 atoms): 13 s on 4 vCPUs (AMD EPYC).", "r²SCAN single point, 6 runs (12 atoms): from 8 s (100 k-points, light settings) to 27 s (100 k-points, spin-polarised, light settings) on 4 vCPUs (Intel Xeon), summing to 1.7 min.", "r²SCAN single point, 7 runs: from 9 s (12 atoms, 100 k-points, spin-polarised, light settings) to 39 s (24 atoms, 72 k-points, spin-polarised, light settings) on 16 vCPUs (Intel Xeon), summing to 2.2 min.", "r²SCAN relaxation (12 atoms, 144 k-points, spin-polarised, 5 steps): 18 s on 16 vCPUs (Intel Xeon).", "r²SCAN single point with band energies, 3 runs (12 atoms, 448 k-points, spin-polarised): from 24 s (bands at 117 k-points) to 41 s (bands at 24 k-points) on 16 vCPUs (Intel Xeon), summing to 90 s.", "Together these used 72 vCPU-minutes."]}}